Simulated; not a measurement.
{"material": "amorphous SiO₂/largely crystalline HfO₂ with an oxide layer of Mo, at 10.9×10¹⁴ cations/cm²", "family": "thinner and thicker dipole layers between amorphous silica and largely crystalline hafnia", "design": {"dopant": "Mo", "codopant": null, "share": 50, "cations": 12}, "added_cations_1e14_per_cm2": {"Mo": 10.88}, "method": "Learned potentials made this structure. NEP89 quenched the two films, and PET-MAD relaxed them, and then, with every mass set to 25 u, melted the middle of the stack at 5000 K, held it at 3200 K for 4.5 ps, cooled it to 1400 K in 9 ps and then to 100 K, and relaxed it. r²SCAN at 500 eV (PAW, Γ point, dipole correction) then relaxed it for up to 12 steps, towards 0.12 eV/Å. Atoms tagged 0 stayed where the potentials put them, and those tagged 2 moved as one body. The undoped stacks' and crystalline oxides' values were calculated beforehand in the DFT code, with the same PAW files. A threshold shift is the vacuum step of a blank, which is the same stack with a layer of HfO₂, less this stack's. The blank's layer has as many cations as this one. What HSE06 adds to the blank is taken from a blank with eight. No cell was tested for whether bonds still join the silica to the hafnia.", "check_against_measurements": "At this dose the method failed its check. With La, Al and Y, mean shifts from the blank were 0.37 V off, where predicting no shift gives 0.29, though the three came out in the measured order. From the stack with no layer, which wasn't the check's zero, they were 0.20 V off. The measured values were interpolated or scaled from other doses, and the other elements and quantities are unchecked at this one. No measured shift was compared for Mo.", "limits": "There is no silicon channel, gate metal or fixed charge, and the layer was put at the interface by hand. The potentials have no explicit long-range electrostatics. PET-MAD's energies favour large dipoles more than r²SCAN's do, so it probably exaggerates differences between layers. The slab's free faces can set its gap. The melt's height is fixed by an assumed volume for each oxide, which the added thickness mostly repeats.", "note": "This is one small glass. Its step scatters from glass to glass by 0.6 to 1.2 V, depending on the layer, so only the mean of many is a prediction. A state's shares are as the DFT code divides it among the atoms, and another division would give other shares.", "zero_of_the_shifts": "The blank only adds HfO₂ to HfO₂, which should shift nothing, yet its vacuum step lies 0.41 ± 0.05 V from that of the stack with no layer, for an unknown cause. So the zero of these shifts is unsure by about that much, and those from the blank were mostly more negative than the measured ones.", "threshold_shift_of_all_cells_V": {"mean": -0.455, "standard_error": 0.092, "cells": 126, "mean_from_the_stack_with_no_layer": -0.041}, "r2SCAN": {"vacuum_step_hafnia_less_silica_eV": -1.35, "slab_gap_eV": 2.221, "highest_filled_state_shares": {"O": 0.97, "Si": 0.0, "Hf": 0.0, "Mo": 0.03}, "lowest_empty_state_shares": {"O": 0.38, "Si": 0.0, "Hf": 0.02, "Mo": 0.6}, "threshold_shift_V": -0.367, "largest_force_left_eV_per_angstrom": 0.069, "dopants": {"Mo": {"effective_coordination_number": 4.19, "oxygen_bond_angstrom": 1.803, "share_of_its_oxygens_on_Si": 0.09, "share_of_its_oxygens_on_Hf": 0.47}}, "Si_O_Si_bridges": 46, "oxygens_on_one_Si": 4, "O_O_bonds": 0}, "structure_from_the_learned_potentials": {"cell_angstrom": [10.5, 10.5, 33.0], "elements": "O O Si O O O O O O Si Si Si Si O O Si O Si O O O Si Si O O Si O O Si O O O O Si O Si Si O O Si O O O O O O O O Si O O O Si O O O O Si Si Si Si O Si Si O O O O O Si O O Hf O O Hf O Hf Hf O O O Hf Hf O O Hf O Hf O Hf O O O Hf O Hf O O O O O Hf O O O O O O O O O O O O O O O O Hf O O Hf Hf O O O Hf O O Hf Hf O O O Hf O O Hf Hf O Hf Hf Hf O O Mo O O Mo O O O Mo O O Mo O Mo O O O Mo O O O O Mo Mo Mo Mo O O O O O O O O O O O O O Mo O O O O O Mo O", "tags": "110010010100100011101110111010101001111001101001011001010110000100111010212121212121211122222212111112212222111211112111111211222211222212212122111111111111111111111111111111111111111111111111", "positions_angstrom": [[10.056, 1.818, 14.434], [4.377, 8.271, 9.941], [0.344, 5.976, 6.236], [9.718, 9.804, 5.425], [5.123, 4.971, 10.26], [4.152, 6.838, 7.923], [7.251, 0.693, 5.309], [8.778, 2.792, 12.321], [0.529, 8.757, 7.543], [6.523, 10.227, 11.44], [0.458, 9.596, 8.915], [3.5, 6.407, 6.496], [4.493, 4.954, 11.735], [6.832, 5.11, 6.786], [0.654, 3.058, 7.968], [5.507, 4.121, 6.654], [6.717, 10.323, 9.817], [1.326, 8.127, 11.311], [7.427, 5.384, 9.052], [6.113, 8.684, 7.929], [9.497, 4.705, 10.753], [6.215, 4.259, 9.364], [9.559, 9.828, 11.517], [4.323, 5.068, 6.039], [0.101, 8.76, 12.193], [9.967, 5.867, 11.781], [5.293, 3.785, 12.558], [5.189, 3.599, 8.162], [0.555, 2.1, 9.238], [5.562, 2.706, 5.782], [4.665, 6.523, 12.142], [8.28, 10.356, 7.512], [6.022, 1.17, 12.003], [6.818, 10.139, 8.196], [4.544, 0.043, 5.393], [8.685, 3.286, 10.774], [2.307, 2.948, 11.644], [5.463, 9.108, 12.011], [1.558, 8.925, 9.903], [5.759, 1.071, 5.946], [3.595, 9.379, 7.543], [10.364, 5.488, 13.331], [7.159, 3.212, 10.209], [9.48, 6.137, 7.166], [1.803, 2.438, 10.187], [8.721, 3.647, 7.516], [3.735, 7.748, 5.534], [2.777, 8.215, 12.016], [0.486, 8.895, 5.909], [9.593, 2.274, 9.901], [5.496, 7.127, 17.364], [1.92, 6.02, 6.714], [4.563, 8.34, 8.347], [4.955, 1.837, 14.311], [1.916, 9.595, 5.464], [8.048, 4.639, 14.521], [0.292, 7.362, 5.34], [4.337, 8.021, 11.545], [4.979, 2.181, 12.737], [8.717, 0.44, 6.041], [3.476, 9.358, 5.915], [0.119, 4.393, 5.757], [10.071, 3.192, 6.751], [10.137, 2.058, 12.836], [9.642, 1.796, 6.039], [0.574, 0.648, 8.539], [0.696, 6.634, 11.042], [7.882, 0.933, 18.843], [3.485, 1.942, 12.12], [8.234, 5.179, 7.653], [8.015, 9.835, 11.996], [5.866, 0.78, 7.542], [6.721, 5.815, 26.164], [5.424, 9.172, 22.971], [4.972, 6.928, 25.874], [8.691, 7.045, 23.186], [6.719, 4.442, 27.637], [4.99, 2.436, 23.622], [1.473, 3.151, 27.265], [7.876, 9.014, 22.702], [3.223, 4.442, 27.635], [6.693, 0.967, 24.088], [8.472, 8.401, 27.26], [1.374, 2.374, 23.586], [1.474, 9.656, 25.678], [3.093, 0.864, 24.006], [1.504, 2.564, 20.185], [4.917, 6.13, 22.181], [3.22, 5.815, 26.162], [3.221, 9.692, 27.636], [10.222, 0.568, 26.16], [10.222, 4.444, 27.637], [3.222, 2.001, 27.691], [6.722, 7.251, 27.689], [1.407, 7.576, 23.587], [1.473, 4.406, 25.681], [2.176, 8.027, 20.289], [1.965, 6.603, 21.879], [4.004, 8.75, 20.844], [4.728, 3.698, 21.854], [8.869, 6.138, 18.656], [8.47, 4.406, 25.682], [8.472, 3.151, 27.264], [0.811, 0.8, 17.127], [10.222, 2.003, 27.689], [3.221, 7.251, 27.687], [4.972, 1.68, 25.874], [10.222, 7.254, 27.688], [9.728, 6.786, 15.656], [3.185, 6.085, 24.101], [3.208, 8.533, 23.842], [8.47, 9.656, 25.676], [6.627, 10.451, 20.733], [10.159, 8.596, 23.349], [2.61, 1.07, 19.157], [1.69, 3.699, 21.827], [8.471, 6.931, 25.873], [1.062, 6.635, 19.176], [3.193, 3.398, 23.825], [8.466, 2.458, 23.824], [9.268, 4.162, 20.521], [6.762, 3.42, 23.412], [10.21, 10.291, 22.218], [6.721, 0.565, 26.164], [7.154, 7.974, 20.042], [9.661, 6.82, 21.287], [10.221, 9.694, 27.63], [1.473, 8.401, 27.261], [4.971, 9.653, 25.679], [1.473, 1.683, 25.874], [5.217, 7.814, 19.215], [3.178, 4.941, 22.438], [4.973, 4.404, 25.679], [6.722, 2.001, 27.69], [6.722, 9.692, 27.635], [4.972, 8.399, 27.263], [10.15, 3.358, 23.597], [8.471, 1.682, 25.873], [3.221, 0.566, 26.165], [3.531, 10.009, 22.52], [1.471, 6.931, 25.872], [4.957, 7.343, 23.744], [10.221, 5.816, 26.165], [4.973, 3.15, 27.262], [7.589, 5.579, 22.01], [5.023, 5.459, 15.099], [0.753, 2.144, 15.844], [0.801, 4.298, 19.19], [6.129, 9.526, 18.478], [7.805, 9.464, 19.246], [10.314, 0.825, 24.022], [1.608, 9.193, 21.961], [2.934, 4.457, 11.649], [9.957, 8.471, 16.347], [9.175, 9.727, 20.461], [8.542, 6.601, 12.292], [6.805, 10.397, 22.444], [3.528, 6.489, 19.535], [9.921, 5.699, 19.888], [1.241, 1.226, 21.846], [8.834, 8.876, 17.791], [8.425, 3.407, 17.975], [8.697, 6.119, 14.153], [10.275, 0.702, 11.984], [1.058, 9.457, 19.284], [10.294, 6.202, 24.031], [3.377, 0.103, 16.617], [2.19, 10.22, 18.063], [4.931, 0.969, 15.96], [6.261, 4.718, 21.254], [5.52, 7.014, 15.512], [9.62, 9.544, 9.9], [0.325, 3.606, 16.567], [6.977, 3.201, 20.473], [10.173, 1.924, 19.694], [9.599, 9.546, 15.116], [6.172, 10.326, 15.851], [4.972, 1.009, 22.226], [5.37, 2.085, 17.145], [0.985, 2.924, 12.574], [3.151, 3.714, 19.4], [5.937, 5.666, 19.843], [7.263, 7.221, 14.681], [1.129, 8.702, 16.765], [2.451, 5.212, 18.691], [2.34, 2.328, 15.28], [3.327, 8.836, 18.488], [8.449, 1.124, 22.252], [2.704, 5.24, 17.04], [6.827, 6.734, 24.114], [8.463, 2.545, 19.396], [4.405, 8.092, 14.838]]}, "structure_after_r2SCAN": {"cell_angstrom": [10.5, 10.5, 33.0], "elements": "O O Si O O O O O O Si Si Si Si O O Si O Si O O O Si Si O O Si O O Si O O O O Si O Si Si O O Si O O O O O O O O Si O O O Si O O O O Si Si Si Si O Si Si O O O O O Si O O Hf O O Hf O Hf Hf O O O Hf Hf O O Hf O Hf O Hf O O O Hf O Hf O O O O O Hf O O O O O O O O O O O O O O O O Hf O O Hf Hf O O O Hf O O Hf Hf O O O Hf O O Hf Hf O Hf Hf Hf O O Mo O O Mo O O O Mo O O Mo O Mo O O O Mo O O O O Mo Mo Mo Mo O O O O O O O O O O O O O Mo O O O O O Mo O", "tags": "110010010100100011101110111010101001111001101001011001010110000100111010212121212121211122222212111112212222111211112111111211222211222212212122111111111111111111111111111111111111111111111111", "positions_angstrom": [[10.096, 2.028, 14.479], [4.379, 8.268, 9.939], [0.344, 5.976, 6.236], [9.718, 9.804, 5.425], [5.153, 4.939, 10.282], [4.152, 6.838, 7.923], [7.251, 0.693, 5.309], [8.768, 2.837, 12.331], [0.529, 8.757, 7.543], [6.539, 10.215, 11.422], [0.458, 9.596, 8.915], [3.5, 6.407, 6.496], [4.51, 4.942, 11.745], [6.832, 5.11, 6.786], [0.654, 3.058, 7.968], [5.507, 4.121, 6.654], [6.742, 10.309, 9.809], [1.347, 8.14, 11.299], [7.426, 5.389, 9.048], [6.113, 8.684, 7.929], [9.491, 4.732, 10.74], [6.23, 4.248, 9.355], [9.573, 9.845, 11.548], [4.323, 5.068, 6.039], [0.14, 8.785, 12.197], [9.975, 5.898, 11.753], [5.291, 3.769, 12.594], [5.189, 3.599, 8.162], [0.586, 2.098, 9.236], [5.562, 2.706, 5.782], [4.674, 6.516, 12.135], [8.28, 10.356, 7.512], [6.022, 1.176, 11.92], [6.818, 10.139, 8.196], [4.544, 0.043, 5.393], [8.705, 3.3, 10.77], [2.327, 2.938, 11.629], [5.48, 9.102, 12.002], [1.573, 8.939, 9.894], [5.759, 1.071, 5.946], [3.595, 9.379, 7.543], [10.389, 5.503, 13.295], [7.192, 3.2, 10.177], [9.48, 6.137, 7.166], [1.86, 2.406, 10.166], [8.721, 3.647, 7.516], [3.735, 7.748, 5.534], [2.794, 8.22, 12.014], [0.486, 8.895, 5.909], [9.647, 2.28, 9.945], [5.748, 7.476, 17.304], [1.92, 6.02, 6.714], [4.563, 8.34, 8.347], [5.104, 1.706, 14.27], [1.916, 9.595, 5.464], [8.142, 4.856, 14.676], [0.292, 7.362, 5.34], [4.351, 8.016, 11.541], [5.003, 2.156, 12.719], [8.717, 0.44, 6.041], [3.476, 9.358, 5.915], [0.119, 4.393, 5.757], [10.071, 3.192, 6.751], [10.13, 2.12, 12.857], [9.642, 1.796, 6.039], [0.574, 0.648, 8.539], [0.713, 6.654, 11.016], [8.24, 1.245, 18.741], [3.486, 1.934, 12.161], [8.234, 5.179, 7.653], [8.021, 9.838, 12.004], [5.866, 0.78, 7.542], [7.115, 6.159, 26.107], [5.834, 9.485, 22.922], [5.367, 7.272, 25.816], [9.082, 7.385, 23.124], [7.114, 4.786, 27.579], [5.376, 2.774, 23.566], [1.868, 3.495, 27.207], [8.269, 9.351, 22.649], [3.617, 4.786, 27.578], [7.093, 1.295, 24.035], [8.867, 8.745, 27.203], [1.768, 2.698, 23.496], [1.869, 10.0, 25.621], [3.473, 1.201, 23.935], [1.845, 2.894, 20.086], [5.326, 6.431, 22.139], [3.615, 6.159, 26.105], [3.616, 10.036, 27.579], [10.616, 0.912, 26.103], [10.616, 4.788, 27.58], [3.617, 2.345, 27.634], [7.117, 7.595, 27.632], [1.794, 7.921, 23.564], [1.868, 4.75, 25.624], [2.542, 8.337, 20.27], [2.343, 6.93, 21.866], [4.392, 9.044, 20.82], [5.116, 4.011, 21.794], [9.281, 6.529, 18.534], [8.865, 4.75, 25.624], [8.867, 3.495, 27.207], [1.126, 0.967, 17.024], [10.617, 2.347, 27.631], [3.616, 7.594, 27.63], [5.367, 2.023, 25.817], [10.617, 7.598, 27.631], [9.946, 7.026, 15.586], [3.588, 6.414, 24.049], [3.609, 8.862, 23.808], [8.865, 10.0, 25.619], [7.022, 10.81, 20.678], [10.544, 8.935, 23.287], [2.881, 1.35, 19.093], [2.121, 4.003, 21.738], [8.866, 7.274, 25.816], [1.448, 6.967, 19.14], [3.578, 3.74, 23.779], [8.871, 2.787, 23.768], [9.545, 4.547, 20.383], [7.155, 3.741, 23.353], [10.577, 10.626, 22.145], [7.116, 0.909, 26.107], [7.504, 8.303, 19.98], [10.028, 7.163, 21.221], [10.616, 10.038, 27.573], [1.868, 8.745, 27.203], [5.366, 9.997, 25.622], [1.868, 2.026, 25.816], [5.558, 8.153, 19.155], [3.566, 5.271, 22.386], [5.367, 4.748, 25.622], [7.117, 2.345, 27.633], [7.117, 10.036, 27.578], [5.367, 8.743, 27.206], [10.548, 3.694, 23.518], [8.866, 2.026, 25.816], [3.616, 0.909, 26.108], [3.936, 10.317, 22.478], [1.866, 7.275, 25.815], [5.352, 7.669, 23.691], [10.616, 6.16, 26.108], [5.367, 3.494, 27.205], [7.969, 5.899, 21.986], [5.308, 5.737, 15.136], [0.946, 2.33, 15.752], [1.152, 4.654, 19.166], [6.442, 9.868, 18.45], [8.15, 9.79, 19.182], [10.7, 1.164, 23.959], [2.002, 9.531, 21.929], [2.957, 4.442, 11.634], [10.262, 8.696, 16.29], [9.522, 10.057, 20.387], [8.615, 6.691, 12.283], [7.196, 10.738, 22.389], [3.906, 6.745, 19.548], [10.277, 6.057, 19.802], [1.568, 1.563, 21.749], [9.145, 9.197, 17.703], [8.699, 3.746, 17.889], [8.84, 6.279, 14.179], [10.246, 0.713, 12.094], [1.366, 9.734, 19.286], [10.686, 6.552, 23.976], [3.743, 0.338, 16.64], [2.455, 10.48, 18.031], [5.374, 0.844, 15.889], [6.649, 5.046, 21.208], [5.712, 7.338, 15.449], [9.64, 9.572, 9.927], [0.681, 3.789, 16.556], [7.323, 3.482, 20.422], [10.492, 2.308, 19.612], [9.998, 9.784, 15.044], [6.443, 10.026, 15.675], [5.377, 1.32, 22.191], [6.11, 1.952, 16.915], [0.975, 2.954, 12.509], [3.481, 3.975, 19.199], [6.34, 5.972, 19.791], [7.432, 7.458, 14.55], [1.422, 8.871, 16.762], [2.815, 5.546, 18.627], [2.447, 2.473, 15.003], [3.616, 9.092, 18.49], [8.836, 1.466, 22.189], [3.004, 5.673, 16.972], [7.223, 7.089, 24.055], [8.763, 2.873, 19.304], [4.466, 8.253, 14.756]]}, "run_times": ["melt and quench of 2 cells with the learned potential PET-MAD, 64 runs (192 atoms): 2,609 to 7,186 s each on 4 vCPUs (AMD EPYC, Intel Xeon).", "r²SCAN relaxation, 127 runs (192 atoms): 134 to 1,825 s each on 16 vCPUs (AMD EPYC, Intel Xeon).", "HSE06 single point, 4 runs (192 atoms): 673 to 874 s each on 16 vCPUs (AMD EPYC)."]}